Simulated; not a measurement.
{"material": "amorphous Be₀.₉Ca₀.₁O₁ on 4H-SiC", "family": "amorphous insulators on GaN and silicon carbide", "design": {"channel": "4H-SiC", "host": "Be", "guest": "Ca", "share": 0.1, "nitrogen": 0}, "what": "band alignment of amorphous Be₀.₉Ca₀.₁O₁ on 4H-SiC(0001)", "method": "The line-up is the mean of 10 stacks in r²SCAN, and the insulator's edges are the median of 6 vibrating cells in dielectric-dependent PBE0. All were quenched with the learned potential PET-MAD. The channel's edges are HSE06's, with spin–orbit coupling. The code is our DFT code, but for the channel's lattice and spin–orbit shift and the permittivity, which are VASP's. The interfaces are abrupt, with no interlayer. A stack has a gap if r²SCAN gives it over 0.3 eV at its one k-point. The others are averaged in, and the barriers are unsound if they are the majority. The optical permittivity is from r²SCAN in VASP.", "check_against_measurements": {"summary": "Barriers for holes were compared with 18 photoemission values from three groups, mostly of simple oxides on GaN. A change of insulator within one group's values was 0.63 eV off, against 1.03 eV for predicting no change, but among the metal oxides alone it was hardly better than predicting no change. Barriers for electrons failed the same check (1.6 eV off, no better than no change), and oxynitrides, the interface's own dipole and the other properties are unchecked.", "properties": {"barrier for holes": {"bar": "missed, with an error in a change of 0.63 eV, where 0.5 was allowed and predicting no change gives 1.03", "least_change_taken_as_resolved": "0.65 eV"}}, "failed": {"barrier for electrons": "an error in a change of 1.63 eV, against a bar of 0.50 and 1.60 for predicting no change"}}, "known_limit": "Against 12 measured cases on GaN and SiC, ten of this method's conduction edges were within about 0.8 eV, as often high as low. MgO's was about 3 eV too low, and that of an oxide of Al and Ti 1.5 eV too high. So a change in the barrier for electrons between insulators was no better than predicting none.", "caveats": ["By our own rule, a cell is partly crystallised if its cations' strongest Bragg peak is over half a perfect crystal's. Glassy ones have 0.15 to 0.4 of it, and some lie between.", "The hybrid's gaps of these glasses can miss those of real films by about 2 eV either way. Silica's is 9.9 eV against a measured 8.9 (Afanas'ev and Stesmans, 2000), and MgO's barriers on GaN are 2.3 eV for holes and 0.1 for electrons, against a measured 1.2 and 2.8 (Supardan and colleagues, 2019)."], "percent_of_stacks_with_a_gap": 100.0, "channel_gap_ev": 3.137, "values": {"electron_barrier_ev": 1.652, "hole_barrier_ev": 2.942, "insulator_gap_ev": 7.73, "density_g_cm3": 2.391, "optical_permittivity": 2.646}, "standard_errors_of_sampling": {"electron_barrier_ev": 0.12, "hole_barrier_ev": 0.096, "insulator_gap_ev": 0.126, "density_g_cm3": 0.012, "optical_permittivity": 0.008}, "partly_crystallised_but_counted_with_the_rest": {"stacks": "0 of 10", "cells_of_the_glass": "0 of 6"}, "definitions": "The barrier for holes is the channel's valence edge less the insulator's, and that for electrons is the insulator's conduction edge less the channel's. By our own rule, the glass's valence edge passes over one filled level for every 20 anions, which in oxides usually puts it 0.2 to 0.7 eV under the highest, and with nitrogen can put it further. Its conduction edge passes over up to as many empty levels that are spread over fewer than ten atoms.", "run_times": ["r²SCAN and HSE06 on the channel's crystal in our DFT code (8 atoms): 8 s on 16 vCPUs (Intel Xeon).", "melt, quench and vibrations of the glass with PET-MAD, 6 runs (146 atoms): 3,150 to 4,422 s each on 4 vCPUs (AMD EPYC).", "r²SCAN relaxation of the glass in our DFT code, 6 runs (146 atoms): 110 to 325 s each on 16 vCPUs (Intel Xeon).", "levels of the glass in our DFT code, once with HSE06 and twice with dielectric-dependent PBE0, 6 runs (146 atoms): 280 to 797 s each on 16 vCPUs (Intel Xeon).", "melt and quench of the insulator on the channel with PET-MAD, 10 runs (318 atoms): 688 to 2,479 s each on 16 vCPUs (AMD EPYC, Intel Xeon).", "r²SCAN relaxation of the stack in our DFT code, 10 runs (414 atoms): 169 to 435 s each on 16 vCPUs (Intel Xeon)."]}